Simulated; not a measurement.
{"formula": "AgGe2O2(AsO4)", "space_group": "C2/c", "property": "effective masses", "method": {"name": "r²SCAN without spin–orbit coupling or phonons, as the bare bands' conductivity masses, averaged over each edge's carriers at 300 K", "program": "The DFT code and BoltzTraP2 26.3.1", "known_error": "In our tests against HSE06 with spin–orbit coupling, r²SCAN's mean masses were 8% off for the electrons of 12 semiconductors and 13% off for the holes of nine, which were mostly too light."}, "notes": ["A carrier's mass is the harmonic mean over directions.", "The distance to the next band is the least at one k-point, among the states within 0.1 eV of the edge.", "Coordinates of k are in the reciprocal axes of the conventional cell.", "The remaining notes are on the crystal's structure and ground state.", "r²SCAN puts Cu's and Ag's filled d levels too high, so such a compound's gap is typically 0.8 to 1.5 eV too narrow, and can close."], "values": {"electron_mass_mₑ": 1.4, "electron_masses_by_direction_mₑ": {"at 7° from the normal to the ab plane": 1.1, "along b": 1.2, "at 7° from a": 2.5}, "electron_density_of_states_mass_mₑ": 1.5, "effective_density_of_conduction_states_at_300_K_per_cm3": 4.5e+19, "conduction_bottom_at": "Γ", "distance_to_the_next_conduction_band_eV": 0.79, "hole_mass_mₑ": 3.0, "hole_masses_by_direction_mₑ": {"at 14° from the normal to the ab plane": 1.6, "at 14° from a": 4.5, "along b": 6.3}, "hole_density_of_states_mass_mₑ": 3.3, "effective_density_of_valence_states_at_300_K_per_cm3": 1.5e+20, "valence_top_at": "zone-boundary point k = (1, 0, 0)", "distance_to_the_next_valence_band_eV": 0.17}, "structure": {"cell": {"a": 10.476, "b": 9.503, "c": 5.582, "beta": 105.83}, "sites": [["Ag", "4e", 0, 0.0803, 0.25], ["Ge", "8f", 0.2265, 0.3995, 0.2216], ["As", "4e", 0, 0.717, 0.25], ["O", "8f", 0.1029, 0.1488, 0.6637], ["O", "8f", 0.1232, 0.2603, 0.103], ["O", "8f", 0.1986, 0.4625, 0.5013]], "relaxed_in": "r²SCAN", "starting_structure": "a calculated one from the Alexandria database"}, "ground_state": {"method": "r²SCAN", "program": "dft", "energy_above_hull_meV_per_atom": 129, "magnetic_order": "none"}, "run_times": {"this_property": ["r²SCAN single point with band energies, 5 runs (20 atoms, 36 k-points): from 11 s (bands at 63 k-points) to 26 s (bands at 320 k-points) on 16 vCPUs (AMD EPYC), summing to 91 s.", "BoltzTraP2, band interpolation and Boltzmann transport (20 atoms, 5 bands, 572 irreducible k-points): 6 s on 4 vCPUs (AMD EPYC).", "Together these used 25 vCPU-minutes."]}}